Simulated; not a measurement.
{"material": "amorphous Si₀.₆Ca₀.₄O₁.₆ on GaP", "family": "amorphous insulators on silicon, germanium and other cubic channels", "design": {"channel": "GaP", "host": "Si", "guest": "Ca", "share": 0.4, "nitrogen": 0}, "what": "one periodic stack of amorphous Si₀.₆Ca₀.₄O₁.₆ and GaP(001), with two interfaces", "formula": "Ca20Ga48O92P40Si30", "method": "A stack is periodic, with two abrupt interfaces on GaP(001), and has no native oxide, interlayer, hydrogen or fixed charge. Both of the channel's faces end in Ga. The insulator has just enough extra anions to take the electrons of the faces' cut bonds. The insulator was melted and quenched between the faces by the learned potential PET-MAD, with every mass set to 25 u, under restraints that keep the channel whole, its back bonds free of anions, the anions apart and the film unpolarised. Then r²SCAN relaxed it for up to about eight steps at one k-point, with the channel's inner planes held, and lined up the two sides by the potentials at their atoms. The insulator's edges are medians over 6 cells of the glass alone, which PET-MAD quenched and r²SCAN relaxed. They are from PBE0 with 1/ε∞ of exact exchange, in one snapshot of PET-MAD's zero-point and 300 K vibrations. The channel's edges are HSE06's at r²SCAN's lattice, with the valence edge raised as spin–orbit coupling raises r²SCAN's. The code is our DFT code, but for the channel's lattice and spin–orbit shift and the glass's ε∞, which are VASP's.", "check_against_measurements": {"summary": "This method failed its check, against internal photoemission from one group on 12 channels and photoemission from seven groups on silicon. Between channels, a change in the insulator's conduction edge over the channel's valence edge was 0.68 eV off (root mean square), where 0.5 was allowed and predicting no change gives 0.70. A change of insulator was 0.69 eV off for electrons, against 0.64, and 0.87 for holes, against 0.92. Without silica, both were about twice as far off as predicting no change. Against internal photoemission, the conduction edges of insulators other than silica lay 0.5 eV too low on silicon, on average, and 0.5 eV too high on germanium. Barriers for holes were 0.7 eV too high on average, and Al₂O₃'s and HfO₂'s on silicon 0.9 to 2.3 eV too high. Nine of the alloy channels weren't compared, SiGe among them. The channel's gap, which the barrier for electrons subtracts, is unchecked, as are the density, the permittivity and the bonds.", "properties": {}}, "caveats": ["The potential feels no long-range field, and it sets where the ions near the interface end up, and so the interface's dipole. Melting eight pairs again in r²SCAN moved their mean barriers by up to 0.7 eV, and the standard errors leave that out.", "A stack has a gap if r²SCAN gives it over 0.3 eV at its one k-point. The others are averaged in, and the mean is unsound if they are the majority.", "By our own rule, a cell is partly crystallised if its cations' strongest Bragg peak is over half a perfect crystal's. Glassy ones have 0.15 to 0.4 of it, and some lie between.", "The hybrid's gaps of these glasses can miss those of real films by about 2 eV either way. Silica's is 9.9 eV against a measured 8.9 (Afanas'ev and Stesmans, 2000)."], "this_stack": {"electron_barrier_ev": 3.18, "hole_barrier_ev": 2.468, "r2scan_gap_at_one_k_point_ev": 1.629}, "mean_of_all_stacks": {"electron_barrier_ev": 2.4, "hole_barrier_ev": 3.248, "percent_with_a_gap": 100.0}, "partly_crystallised": false, "strongest_bragg_peak_of_the_cations": 0.207, "mean_atom_of_the_channel_faces": {"bonds_to_insulator_anions": 2.0, "bonds_to_insulator_cations": 0.0, "bonds_along_the_face": 0.0, "share_with_under_four_bonds": 0.125}, "largest_force_left_ev_angstrom": 0.164, "quench_ps": 13.8, "structure_from_learned_potential": {"lattice_angstrom": [[10.9, 0.0, 0.0], [0.0, 10.9, 0.0], [0.0, 0.0, 34.929]], "sites_fractional": [["Ga", 0.9992, 0.9962, 0.3818], ["Ga", 0.2292, 0.2165, 0.3946], ["Ga", 0.0652, 0.5324, 0.3873], ["Ga", 0.2563, 0.773, 0.381], ["Ga", 0.486, 0.9589, 0.393], ["Ga", 0.7127, 0.3215, 0.4182], ["Ga", 0.4696, 0.5171, 0.3873], ["Ga", 0.7899, 0.7626, 0.3926], ["P", 0.1337, 0.3636, 0.3506], ["P", 0.3824, 0.1178, 0.3569], ["P", 0.1275, 0.885, 0.3432], ["P", 0.3671, 0.6354, 0.3442], ["P", 0.6237, 0.3887, 0.3582], ["P", 0.8619, 0.1343, 0.356], ["P", 0.6384, 0.8682, 0.3539], ["P", 0.8932, 0.6206, 0.3533], ["Ga", 0.9924, 0.2447, 0.3139], ["Ga", 0.26, 0.0112, 0.3106], ["Ga", 0.0011, 0.7496, 0.3102], ["Ga", 0.2486, 0.4953, 0.3101], ["Ga", 0.5052, 0.2518, 0.3166], ["Ga", 0.755, 0.0053, 0.314], ["Ga", 0.508, 0.7543, 0.3112], ["Ga", 0.7521, 0.5002, 0.3147], ["P", 0.125, 0.125, 0.2731], ["P", 0.375, 0.375, 0.2731], ["P", 0.125, 0.625, 0.2731], ["P", 0.375, 0.875, 0.2731], ["P", 0.625, 0.125, 0.2731], ["P", 0.875, 0.375, 0.2731], ["P", 0.625, 0.625, 0.2731], ["P", 0.875, 0.875, 0.2731], ["Ga", 0.0, 0.0, 0.234], ["Ga", 0.25, 0.25, 0.234], ["Ga", 0.0, 0.5, 0.234], ["Ga", 0.25, 0.75, 0.234], ["Ga", 0.5, 0.0, 0.234], ["Ga", 0.75, 0.25, 0.234], ["Ga", 0.5, 0.5, 0.234], ["Ga", 0.75, 0.75, 0.234], ["P", 0.125, 0.375, 0.195], ["P", 0.375, 0.125, 0.195], ["P", 0.125, 0.875, 0.195], ["P", 0.375, 0.625, 0.195], ["P", 0.625, 0.375, 0.195], ["P", 0.875, 0.125, 0.195], ["P", 0.625, 0.875, 0.195], ["P", 0.875, 0.625, 0.195], ["Ga", 0.0, 0.25, 0.156], ["Ga", 0.25, 0.0, 0.156], ["Ga", 0.0, 0.75, 0.156], ["Ga", 0.25, 0.5, 0.156], ["Ga", 0.5, 0.25, 0.156], ["Ga", 0.75, 0.0, 0.156], ["Ga", 0.5, 0.75, 0.156], ["Ga", 0.75, 0.5, 0.156], ["P", 0.125, 0.125, 0.117], ["P", 0.375, 0.375, 0.117], ["P", 0.125, 0.625, 0.117], ["P", 0.375, 0.875, 0.117], ["P", 0.625, 0.125, 0.117], ["P", 0.875, 0.375, 0.117], ["P", 0.625, 0.625, 0.117], ["P", 0.875, 0.875, 0.117], ["Ga", 0.0029, 0.0021, 0.0779], ["Ga", 0.2476, 0.2484, 0.0752], ["Ga", 0.9991, 0.5042, 0.0749], ["Ga", 0.2432, 0.7518, 0.0804], ["Ga", 0.4987, 0.0062, 0.0782], ["Ga", 0.7516, 0.2458, 0.0763], ["Ga", 0.5077, 0.4921, 0.0807], ["Ga", 0.7541, 0.745, 0.0777], ["P", 0.1278, 0.3804, 0.0366], ["P", 0.3732, 0.1154, 0.0346], ["P", 0.1218, 0.869, 0.0401], ["P", 0.376, 0.6211, 0.049], ["P", 0.6185, 0.3688, 0.0392], ["P", 0.8796, 0.1217, 0.0384], ["P", 0.6352, 0.8869, 0.044], ["P", 0.872, 0.6274, 0.035], ["Ga", 0.988, 0.2599, 0.9987], ["Ga", 0.2678, 0.9577, 0.9994], ["Ga", 0.9581, 0.7985, 0.9982], ["Ga", 0.2852, 0.4949, 0.0044], ["Ga", 0.4777, 0.2677, 0.9976], ["Ga", 0.7916, 0.9568, 0.0002], ["Ga", 0.5048, 0.7514, 0.0176], ["Ga", 0.7459, 0.4848, 0.9989], ["O", 0.7307, 0.7522, 0.8152], ["Si", 0.3283, 0.3633, 0.7655], ["O", 0.2475, 0.065, 0.4824], ["O", 0.1925, 0.9818, 0.9539], ["Ca", 0.1033, 0.1398, 0.8929], ["O", 0.2371, 0.2733, 0.4437], ["O", 0.516, 0.8851, 0.7627], ["Ca", 0.9171, 0.4773, 0.4684], ["O", 0.7444, 0.1901, 0.9101], ["O", 0.3377, 0.1498, 0.5467], ["O", 0.3817, 0.8178, 0.9832], ["O", 0.6161, 0.8269, 0.8738], ["Ca", 0.4944, 0.6037, 0.5453], ["O", 0.1646, 0.3743, 0.6996], ["O", 0.3792, 0.4649, 0.5727], ["Ca", 0.2565, 0.3348, 0.5337], ["Ca", 0.1504, 0.6051, 0.5158], ["Si", 0.8673, 0.1731, 0.4785], ["Si", 0.3841, 0.2921, 0.8437], ["O", 0.0832, 0.3554, 0.8888], ["O", 0.2832, 0.4764, 0.4855], ["Si", 0.8013, 0.7398, 0.7737], ["Si", 0.7834, 0.1554, 0.8654], ["O", 0.973, 0.6047, 0.622], ["O", 0.933, 0.8531, 0.4136], ["O", 0.2832, 0.0719, 0.7193], ["Si", 0.6349, 0.2683, 0.8055], ["O", 0.6006, 0.2035, 0.4278], ["Si", 0.7334, 0.1355, 0.7339], ["Si", 0.6041, 0.8654, 0.7249], ["O", 0.2707, 0.4993, 0.7525], ["Ca", 0.4741, 0.1477, 0.7], ["O", 0.3253, 0.7168, 0.5228], ["Si", 0.9906, 0.5491, 0.7861], ["O", 0.701, 0.7571, 0.7388], ["O", 0.0897, 0.6565, 0.7909], ["O", 0.7423, 0.739, 0.9379], ["Si", 0.1396, 0.8667, 0.9283], ["O", 0.9908, 0.4673, 0.825], ["O", 0.7047, 0.4611, 0.4507], ["O", 0.0303, 0.457, 0.751], ["Ca", 0.9013, 0.7445, 0.8997], ["Si", 0.1603, 0.3195, 0.6566], ["Si", 0.2851, 0.4986, 0.6062], ["Ca", 0.1127, 0.8298, 0.7554], ["Si", 0.6349, 0.6472, 0.9474], ["Ca", 0.081, 0.1836, 0.7362], ["O", 0.4905, 0.6741, 0.9318], ["O", 0.7408, 0.0916, 0.4788], ["O", 0.0639, 0.9158, 0.8927], ["O", 0.0927, 0.0256, 0.7785], ["Ca", 0.9057, 0.0274, 0.7969], ["O", 0.2314, 0.2567, 0.7709], ["Ca", 0.2756, 0.0714, 0.7959], ["Si", 0.635, 0.1136, 0.9346], ["O", 0.0887, 0.2273, 0.5606], ["Ca", 0.4044, 0.8279, 0.6373], ["O", 0.116, 0.8865, 0.459], ["O", 0.0439, 0.777, 0.9528], ["O", 0.3635, 0.0486, 0.648], ["O", 0.278, 0.3703, 0.6331], ["O", 0.2664, 0.7878, 0.9177], ["O", 0.8547, 0.5999, 0.7732], ["O", 0.0978, 0.4685, 0.4348], ["O", 0.131, 0.6341, 0.7062], ["Si", 0.1225, 0.0365, 0.4593], ["Si", 0.1468, 0.5029, 0.7248], ["O", 0.53, 0.8315, 0.6877], ["O", 0.6991, 0.0186, 0.9621], ["O", 0.9937, 0.0902, 0.4763], ["O", 0.598, 0.6436, 0.4931], ["O", 0.3306, 0.457, 0.4094], ["Si", 0.0537, 0.4862, 0.8674], ["O", 0.123, 0.0786, 0.4135], ["Si", 0.9863, 0.3164, 0.5427], ["O", 0.6673, 0.239, 0.7082], ["O", 0.1484, 0.4972, 0.5831], ["O", 0.9493, 0.5485, 0.8947], ["Si", 0.2448, 0.0401, 0.676], ["O", 0.6394, 0.4001, 0.7876], ["Ca", 0.9072, 0.3606, 0.9243], ["O", 0.4914, 0.7157, 0.8197], ["O", 0.1275, 0.6963, 0.4098], ["O", 0.363, 0.3726, 0.9785], ["Si", 0.0363, 0.7745, 0.4406], ["Si", 0.5828, 0.9672, 0.8643], ["Ca", 0.2106, 0.0829, 0.5913], ["O", 0.665, 0.0051, 0.7208], ["O", 0.2801, 0.1913, 0.8517], ["O", 0.7574, 0.6903, 0.4379], ["O", 0.5298, 0.6211, 0.424], ["O", 0.8754, 0.2478, 0.5188], ["O", 0.4099, 0.9305, 0.519], ["Si", 0.3553, 0.7169, 0.9472], ["Si", 0.2419, 0.4228, 0.4447], ["O", 0.7115, 0.0323, 0.8502], ["Si", 0.4435, 0.8463, 0.8007], ["O", 0.1851, 0.5559, 0.8678], ["O", 0.4739, 0.9583, 0.8321], ["O", 0.4228, 0.3657, 0.882], ["O", 0.2998, 0.8357, 0.7942], ["Ca", 0.4492, 0.7847, 0.4674], ["O", 0.7234, 0.2757, 0.8445], ["O", 0.2977, 0.6239, 0.6299], ["O", 0.9052, 0.841, 0.7716], ["O", 0.0361, 0.3692, 0.6375], ["O", 0.6084, 0.6439, 0.9942], ["O", 0.4934, 0.1324, 0.4903], ["O", 0.921, 0.4073, 0.5745], ["O", 0.6451, 0.5882, 0.8677], ["O", 0.2558, 0.8849, 0.5796], ["O", 0.8591, 0.2738, 0.4437], ["O", 0.2781, 0.5965, 0.9612], ["Ca", 0.1169, 0.7182, 0.6486], ["O", 0.5041, 0.2218, 0.824], ["O", 0.1582, 0.1683, 0.6608], ["O", 0.0507, 0.4127, 0.513], ["O", 0.4391, 0.3294, 0.7366], ["O", 0.5484, 0.0439, 0.9027], ["O", 0.8782, 0.1286, 0.7379], ["O", 0.3642, 0.8539, 0.4117], ["O", 0.6866, 0.1549, 0.7794], ["Ca", 0.2779, 0.6151, 0.8147], ["Si", 0.6226, 0.7086, 0.8445], ["Si", 0.3718, 0.0727, 0.5097], ["O", 0.1711, 0.9142, 0.6693], ["O", 0.4746, 0.7818, 0.5775], ["Ca", 0.6186, 0.4266, 0.7292], ["Ca", 0.6164, 0.4076, 0.8903], ["Si", 0.6021, 0.0984, 0.4599], ["O", 0.924, 0.1395, 0.858], ["Si", 0.3598, 0.8299, 0.552], ["O", 0.8706, 0.3789, 0.9866], ["O", 0.5586, 0.2207, 0.9546], ["O", 0.0323, 0.2177, 0.9514], ["O", 0.9993, 0.6793, 0.4732], ["Ca", 0.2648, 0.4301, 0.9158], ["O", 0.6845, 0.5014, 0.9464], ["Si", 0.0095, 0.4766, 0.6051], ["O", 0.3617, 0.4024, 0.8108], ["O", 0.5612, 0.967, 0.4414], ["Si", 0.6476, 0.6003, 0.452]]}, "structure_after_r2scan": {"lattice_angstrom": [[10.9, 0.0, 0.0], [0.0, 10.9, 0.0], [0.0, 0.0, 34.929]], "sites_fractional": [["Ga", 0.9921, 0.999, 0.3803], ["Ga", 0.2233, 0.2208, 0.3927], ["Ga", 0.0601, 0.5352, 0.386], ["Ga", 0.2506, 0.7736, 0.3796], ["Ga", 0.48, 0.9611, 0.3918], ["Ga", 0.6966, 0.3254, 0.4177], ["Ga", 0.4595, 0.5239, 0.3868], ["Ga", 0.783, 0.7607, 0.3925], ["P", 0.1294, 0.3664, 0.3494], ["P", 0.3781, 0.1196, 0.3561], ["P", 0.1224, 0.8876, 0.3423], ["P", 0.3628, 0.6391, 0.3421], ["P", 0.6151, 0.3936, 0.3578], ["P", 0.856, 0.1375, 0.3553], ["P", 0.6352, 0.8695, 0.3539], ["P", 0.8882, 0.6214, 0.3526], ["Ga", 0.9905, 0.2436, 0.3135], ["Ga", 0.2591, 0.0109, 0.3103], ["Ga", 0.9991, 0.7487, 0.3101], ["Ga", 0.2473, 0.4942, 0.3097], ["Ga", 0.5032, 0.2523, 0.3165], ["Ga", 0.7536, 0.0048, 0.3138], ["Ga", 0.5085, 0.7554, 0.311], ["Ga", 0.7496, 0.5, 0.3146], ["P", 0.125, 0.125, 0.2731], ["P", 0.375, 0.375, 0.2731], ["P", 0.125, 0.625, 0.2731], ["P", 0.375, 0.875, 0.2731], ["P", 0.625, 0.125, 0.2731], ["P", 0.875, 0.375, 0.2731], ["P", 0.625, 0.625, 0.2731], ["P", 0.875, 0.875, 0.2731], ["Ga", 0.0, 0.0, 0.234], ["Ga", 0.25, 0.25, 0.234], ["Ga", 0.0, 0.5, 0.234], ["Ga", 0.25, 0.75, 0.234], ["Ga", 0.5, 0.0, 0.234], ["Ga", 0.75, 0.25, 0.234], ["Ga", 0.5, 0.5, 0.234], ["Ga", 0.75, 0.75, 0.234], ["P", 0.125, 0.375, 0.195], ["P", 0.375, 0.125, 0.195], ["P", 0.125, 0.875, 0.195], ["P", 0.375, 0.625, 0.195], ["P", 0.625, 0.375, 0.195], ["P", 0.875, 0.125, 0.195], ["P", 0.625, 0.875, 0.195], ["P", 0.875, 0.625, 0.195], ["Ga", 0.0, 0.25, 0.156], ["Ga", 0.25, 0.0, 0.156], ["Ga", 0.0, 0.75, 0.156], ["Ga", 0.25, 0.5, 0.156], ["Ga", 0.5, 0.25, 0.156], ["Ga", 0.75, 0.0, 0.156], ["Ga", 0.5, 0.75, 0.156], ["Ga", 0.75, 0.5, 0.156], ["P", 0.125, 0.125, 0.117], ["P", 0.375, 0.375, 0.117], ["P", 0.125, 0.625, 0.117], ["P", 0.375, 0.875, 0.117], ["P", 0.625, 0.125, 0.117], ["P", 0.875, 0.375, 0.117], ["P", 0.625, 0.625, 0.117], ["P", 0.875, 0.875, 0.117], ["Ga", 0.9984, 0.0017, 0.0775], ["Ga", 0.2474, 0.248, 0.0753], ["Ga", 0.9988, 0.5021, 0.0767], ["Ga", 0.2487, 0.7482, 0.0809], ["Ga", 0.4922, 0.0096, 0.0791], ["Ga", 0.7487, 0.2505, 0.0761], ["Ga", 0.5058, 0.4928, 0.0803], ["Ga", 0.7575, 0.7443, 0.079], ["P", 0.1241, 0.3816, 0.037], ["P", 0.3713, 0.1176, 0.0325], ["P", 0.1289, 0.8704, 0.0406], ["P", 0.3774, 0.6204, 0.0467], ["P", 0.6123, 0.3687, 0.0372], ["P", 0.884, 0.1314, 0.0346], ["P", 0.6254, 0.878, 0.0469], ["P", 0.8686, 0.6206, 0.0344], ["Ga", 0.9886, 0.2852, 0.993], ["Ga", 0.268, 0.96, 0.9973], ["Ga", 0.0089, 0.7454, 0.0026], ["Ga", 0.2767, 0.496, 0.0036], ["Ga", 0.4662, 0.2751, 0.9943], ["Ga", 0.7296, 0.0132, 0.0099], ["Ga", 0.502, 0.7495, 0.0129], ["Ga", 0.7289, 0.4889, 0.9953], ["O", 0.673, 0.7388, 0.8168], ["Si", 0.2746, 0.375, 0.7635], ["O", 0.2354, 0.0741, 0.4801], ["O", 0.1776, 0.9823, 0.9543], ["Ca", 0.0626, 0.1377, 0.882], ["O", 0.2386, 0.2819, 0.4407], ["O", 0.4464, 0.9027, 0.7633], ["Ca", 0.9008, 0.4899, 0.4654], ["O", 0.7242, 0.1408, 0.9122], ["O", 0.32, 0.1629, 0.5442], ["O", 0.3721, 0.8171, 0.9811], ["O", 0.5457, 0.8171, 0.8742], ["Ca", 0.4816, 0.6155, 0.5464], ["O", 0.1187, 0.399, 0.6961], ["O", 0.3441, 0.4918, 0.5721], ["Ca", 0.2372, 0.3474, 0.5336], ["Ca", 0.1369, 0.6149, 0.5149], ["Si", 0.8546, 0.1798, 0.476], ["Si", 0.3244, 0.291, 0.8415], ["O", 0.0106, 0.3403, 0.8765], ["O", 0.2671, 0.4823, 0.4848], ["Si", 0.7386, 0.7476, 0.7747], ["Si", 0.7374, 0.1315, 0.8652], ["O", 0.9306, 0.6206, 0.6187], ["O", 0.925, 0.8547, 0.4113], ["O", 0.2486, 0.0843, 0.715], ["Si", 0.5925, 0.2729, 0.8114], ["O", 0.5876, 0.2027, 0.4245], ["Si", 0.6795, 0.1523, 0.736], ["Si", 0.5406, 0.8865, 0.7268], ["O", 0.2146, 0.5125, 0.7527], ["Ca", 0.431, 0.1766, 0.6971], ["O", 0.3122, 0.7274, 0.5196], ["Si", 0.9257, 0.5564, 0.7821], ["O", 0.6368, 0.779, 0.7415], ["O", 0.0275, 0.659, 0.7901], ["O", 0.7129, 0.7359, 0.9257], ["Si", 0.1258, 0.8703, 0.9278], ["O", 0.9154, 0.4732, 0.8202], ["O", 0.6821, 0.4602, 0.4515], ["O", 0.9729, 0.4691, 0.7466], ["Ca", 0.8889, 0.7444, 0.8977], ["Si", 0.1202, 0.3391, 0.654], ["Si", 0.2466, 0.5207, 0.6053], ["Ca", 0.055, 0.8292, 0.7557], ["Si", 0.6169, 0.6419, 0.9419], ["Ca", 0.0249, 0.1953, 0.7296], ["O", 0.4636, 0.655, 0.9343], ["O", 0.7288, 0.0975, 0.4765], ["O", 0.0461, 0.9152, 0.8927], ["O", 0.0424, 0.0313, 0.7685], ["Ca", 0.8591, 0.0377, 0.7911], ["O", 0.1764, 0.2683, 0.7642], ["Ca", 0.2275, 0.0761, 0.7844], ["Si", 0.5945, 0.1069, 0.9343], ["O", 0.068, 0.2449, 0.5601], ["Ca", 0.3619, 0.8451, 0.6355], ["O", 0.108, 0.894, 0.4557], ["O", 0.0269, 0.7795, 0.9525], ["O", 0.3246, 0.0744, 0.6432], ["O", 0.239, 0.3903, 0.6309], ["O", 0.2486, 0.7861, 0.9169], ["O", 0.7922, 0.6087, 0.7667], ["O", 0.0835, 0.4677, 0.4333], ["O", 0.0793, 0.6538, 0.7063], ["Si", 0.1117, 0.0439, 0.4571], ["Si", 0.0945, 0.5198, 0.7237], ["O", 0.4745, 0.8531, 0.6881], ["O", 0.6275, 0.0215, 0.9703], ["O", 0.9811, 0.0968, 0.4731], ["O", 0.5831, 0.6516, 0.4921], ["O", 0.3123, 0.4811, 0.4084], ["Si", 0.9902, 0.479, 0.8611], ["O", 0.1147, 0.0863, 0.4112], ["Si", 0.9657, 0.3299, 0.5404], ["O", 0.6174, 0.2613, 0.712], ["O", 0.1124, 0.5184, 0.581], ["O", 0.9, 0.5427, 0.8927], ["Si", 0.2079, 0.0595, 0.6717], ["O", 0.6005, 0.4051, 0.7943], ["Ca", 0.8519, 0.3594, 0.9189], ["O", 0.433, 0.717, 0.8167], ["O", 0.1197, 0.6991, 0.4079], ["O", 0.3541, 0.3811, 0.9752], ["Si", 0.03, 0.7794, 0.4385], ["Si", 0.5247, 0.9594, 0.8652], ["Ca", 0.187, 0.0936, 0.5882], ["O", 0.6015, 0.0267, 0.7233], ["O", 0.2243, 0.1836, 0.8423], ["O", 0.7551, 0.6788, 0.4369], ["O", 0.5239, 0.6314, 0.4217], ["O", 0.8607, 0.2538, 0.5163], ["O", 0.3963, 0.9414, 0.5176], ["Si", 0.3322, 0.7119, 0.9474], ["Si", 0.2297, 0.4308, 0.4436], ["O", 0.6527, 0.0189, 0.849], ["Si", 0.3817, 0.8513, 0.8016], ["O", 0.1224, 0.5454, 0.8638], ["O", 0.4137, 0.9591, 0.8338], ["O", 0.3408, 0.3565, 0.8826], ["O", 0.238, 0.838, 0.7946], ["Ca", 0.4373, 0.7923, 0.4666], ["O", 0.6742, 0.263, 0.8524], ["O", 0.2528, 0.6448, 0.6296], ["O", 0.8464, 0.8451, 0.7742], ["O", 0.9968, 0.3855, 0.6336], ["O", 0.6175, 0.6525, 0.9898], ["O", 0.4806, 0.1399, 0.4882], ["O", 0.891, 0.423, 0.5696], ["O", 0.5659, 0.5762, 0.8668], ["O", 0.2304, 0.8985, 0.5741], ["O", 0.8459, 0.2803, 0.4413], ["O", 0.2408, 0.6036, 0.9632], ["Ca", 0.0696, 0.7371, 0.6481], ["O", 0.4571, 0.2309, 0.8271], ["O", 0.1184, 0.1886, 0.6593], ["O", 0.0319, 0.4233, 0.5105], ["O", 0.3911, 0.3509, 0.7361], ["O", 0.5018, 0.0364, 0.9048], ["O", 0.8243, 0.1385, 0.7341], ["O", 0.3572, 0.8572, 0.4095], ["O", 0.6487, 0.1662, 0.783], ["Ca", 0.2201, 0.6188, 0.8142], ["Si", 0.5587, 0.7006, 0.8446], ["Si", 0.3582, 0.0832, 0.5081], ["O", 0.1359, 0.9353, 0.6611], ["O", 0.4478, 0.7923, 0.5774], ["Ca", 0.576, 0.4461, 0.7365], ["Ca", 0.5315, 0.4041, 0.8963], ["Si", 0.5893, 0.1025, 0.4583], ["O", 0.8744, 0.1133, 0.8526], ["Si", 0.3397, 0.8407, 0.5495], ["O", 0.8534, 0.382, 0.9821], ["O", 0.538, 0.2362, 0.9476], ["O", 0.044, 0.2638, 0.9454], ["O", 0.9923, 0.6861, 0.4712], ["Ca", 0.1799, 0.415, 0.9168], ["O", 0.6623, 0.4949, 0.9425], ["Si", 0.9731, 0.4944, 0.6018], ["O", 0.306, 0.4035, 0.8094], ["O", 0.5512, 0.9692, 0.4406], ["Si", 0.6345, 0.6028, 0.4518]]}, "definitions": "The barrier for holes is the channel's valence edge less the insulator's, and that for electrons is the insulator's conduction edge less the channel's. By our own rule, the glass's valence edge passes over one filled level for every 20 anions, which in oxides usually puts it 0.2 to 0.7 eV under the highest, and with nitrogen can put it further. Its conduction edge passes over up to as many empty levels that are spread over fewer than ten atoms.", "run_times": ["r²SCAN and HSE06 on the channel's crystal in our DFT code (8 atoms): 15 s on 16 vCPUs (AMD EPYC).", "melt, quench and vibrations of the glass with PET-MAD, 6 runs (117 atoms): 1,856 to 2,880 s each on 4 vCPUs (AMD EPYC).", "r²SCAN relaxation of the glass in our DFT code, 6 runs (117 atoms): 149 to 402 s each on 16 vCPUs (AMD EPYC).", "levels of the glass in our DFT code, once with HSE06 and twice with dielectric-dependent PBE0, 6 runs (117 atoms): 276 to 575 s each on 16 vCPUs (AMD EPYC).", "melt and quench of the insulator on the channel with PET-MAD, 10 runs (230 atoms): 533 to 1,181 s each on 16 vCPUs (AMD EPYC, Intel Xeon).", "r²SCAN relaxation of the stack in our DFT code, 10 runs (230 atoms): 179 to 466 s each on 16 vCPUs (Intel Xeon)."]}